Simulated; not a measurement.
{"formula": "MnSc2S4", "space_group": "Fd-3m", "property": "Raman spectrum", "method": {"name": "harmonic modes at Γ, from force constants by displacements in r²SCAN, and Raman tensors by perturbation theory in PBEsol, with Placzek's formula for a powder's areas at 532 nm and 300 K, off resonance", "program": "The DFT code, with our own scripts for the modes, their symmetries and their areas", "known_error": "In our tests on 11 magnets with a gap, ten of them with a U, half of 62 measured Raman lines were met within 1.2%, and nine in ten within 3.8%."}, "notes": ["Strongest means of largest area. Widths aren't calculated, and a narrow line may stand taller.", "At third order the DFT code takes a magnet only in a GGA without a U, whose gap is usually far too narrow, and the response may then be several times too large. So the lines' areas, the permittivity and any longitudinal frequency are unsettled, and nothing that rests on them counts as a value.", "Only a few kinds of bond are examined in naming a mode's motion, so it may also stretch others.", "The magnetic order has less symmetry than the atoms, and the modes are averaged over its domains, so any splitting that it causes is left out.", "Scattering by magnons is left out.", "The remaining notes are on the crystal's structure and ground state.", "r²SCAN can choose the wrong magnetic order, or give one to a crystal that really has none."], "caution": "Some of these results are doubtful; see the notes after them.", "values": {"lines_allowed_by_symmetry": 5, "strongest_line_cm-1": null, "strongest_line_percent_of_area": null, "strongest_line_efficiency_1e-9_per_cm_per_sr": null, "total_efficiency_1e-9_per_cm_per_sr": null, "lines": [{"frequency_cm-1": 140, "symmetry": "T2g", "area_percent_of_strongest": null, "kinetic_energy_and_motion": "Mn 83%, S 17%"}, {"frequency_cm-1": 211, "symmetry": "Eg", "area_percent_of_strongest": null, "kinetic_energy_and_motion": "S 100%"}, {"frequency_cm-1": 265, "symmetry": "T2g", "area_percent_of_strongest": null, "kinetic_energy_and_motion": "S 94%"}, {"frequency_cm-1": 316, "symmetry": "T2g", "area_percent_of_strongest": null, "kinetic_energy_and_motion": "S 89%; stretches Mn–S and Sc–S"}, {"frequency_cm-1": 353, "symmetry": "A1g", "area_percent_of_strongest": null, "kinetic_energy_and_motion": "S 100%; stretches Mn–S and Sc–S"}], "optical_modes_by_where_symmetry_allows_them": {"Raman": "A1g + Eg + 3T2g", "infrared": "4T1u", "neither Raman nor infrared": "2A2u + 2Eu + T1g + 2T2u"}, "mean_electronic_permittivity_in_PBEsol": null}, "structure": {"origin_choice": 2, "cell": {"a": 10.605}, "sites": [["Mn", "8a", 0.125, 0.125, 0.125], ["Sc", "16d", 0.5, 0.5, 0.5], ["S", "32e", 0.2566, 0.2566, 0.2566]], "relaxed_in": "r²SCAN", "starting_structure": "a measured one from the Crystallography Open Database"}, "ground_state": {"method": "r²SCAN", "program": "dft", "energy_above_hull_meV_per_atom": 0, "magnetic_order": "antiferromagnetic"}, "notes_on_the_results": {"notes": ["By the unsettled areas, the line of largest area, at 353 cm⁻¹ and of symmetry A1g, has an efficiency of 3306 × 10⁻⁹ per cm and steradian, and 44% of the area of all the lines. Together, they have 7584 × 10⁻⁹ per cm and steradian.", "The line at 211 cm⁻¹ is 68% as strong as the strongest, so the calculation's error could make them change places.", "In the vibration at 353 cm⁻¹, with the largest move of an atom taken as 0.1 Å, the first-order changes of length include +0.10 Å for Mn–S (2.42 Å long) and −0.05 Å for Sc–S (2.58 Å long).", "With a least direct gap of only 1.07 eV in PBEsol, the Raman strengths are rough, and in our test a gap of 1.2 eV gave ZnO the wrong strongest line. They grow fast as a gap narrows, so any error in the gap shows in them, and a laser of 2.33 eV that is near the real gap, or above it, gives other strengths, by resonance.", "A separate calculation of its harmonic spectrum, by frozen waves, found no imaginary mode at its own wavevectors.", "The remaining notes are on the crystal's structure and ground state.", "Without a U, the gap in r²SCAN of a compound with moments on an open d shell can be several times too narrow."]}, "run_times": {"this_property": ["r²SCAN finite-difference Γ-point phonons with their ground state (28 atoms, 36 k-points, spin-polarised): 16 min on 16 vCPUs (AMD EPYC).", "PBEsol single point (28 atoms, 3×3×3 k-mesh, spin-polarised): 27 s on 4 vCPUs (AMD EPYC).", "PBEsol single point (28 atoms, 64 k-points, spin-polarised): 25 s on 16 vCPUs (AMD EPYC).", "PBEsol DFPT Raman tensors and χ⁽²⁾ with their ground state (28 atoms, 3×3×3 k-mesh, 384-point k-mesh for the field's response in a reduced basis, spin-polarised): 83 min on 32 vCPUs (AMD EPYC).", "PBEsol single point with band energies, 2 runs (28 atoms, 64 k-points, spin-polarised): 17 s (bands at 4 k-points) and 38 s (bands at 42 k-points) on 16 vCPUs (AMD EPYC).", "Together these used 49 vCPU-hours."]}}